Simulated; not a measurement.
{"formula": "Sr2SbCl", "space_group": "I4_1/amd", "property": "band gap under pressure", "method": {"name": "r²SCAN+rVV10, from cells of slightly less and more volume with the shape and atoms relaxed, at 0 K", "program": "dft", "known_error": "In our tests of r²SCAN on nine mostly stiff crystals without moments, the gap's dE/d ln V was on average 1.0 eV from the measured one and its dE/dP 7 meV per GPa, though a soft crystal's error per GPa can be many times that."}, "notes": ["The slopes leave out spin–orbit coupling, which can change them.", "The remaining notes are on the crystal's structure and ground state.", "Without spin–orbit coupling, a narrow gap in r²SCAN+rVV10 of a compound of Sb, Te, Hg or Tl can be too wide as well as too narrow."], "structure": {"origin_choice": 2, "cell": {"a": 6.452, "c": 13.061}, "sites": [["Sr", "8e", 0, 0.25, 0.1216], ["Sb", "4a", 0, 0.75, 0.125], ["Cl", "4b", 0, 0.25, 0.375]], "relaxed_in": "r²SCAN+rVV10", "starting_structure": "a calculated one from the Alexandria database"}, "values": {"gap_slope_with_pressure_meV_per_GPa": -146, "gap_slope_with_log_volume_eV": 4.27, "least_direct_gap_slope_with_log_volume_eV": 4.19, "hydrostatic_bulk_modulus_GPa": 29.2}, "ground_state": {"method": "r²SCAN+rVV10", "program": "dft", "energy_above_hull_meV_per_atom": 71, "band_gap_eV": 1.05, "band_gap_with_spin_orbit_eV": 1.02, "magnetic_order": "none"}, "notes_on_the_results": {"notes": ["With 2% less and more volume (steps of 0.02 in ln V), and the shape and atoms relaxed, the pressure changes by +0.62 and −0.55 GPa, which is a bulk modulus of 29.2 GPa. Each 1% of volume changes a by 0.25% and c by 0.50%.", "The r²SCAN+rVV10 gap changes by −85 meV when squeezed and by +86 meV when stretched, so dE/d ln V is 4.27 eV and dE/dP is −146.2 meV per GPa.", "The least direct gap changes by −83 meV when squeezed and by +84 meV when stretched, so its dE/d ln V is 4.19 eV and its dE/dP is −143.3 meV per GPa."]}, "run_times": {"this_property": ["r²SCAN+rVV10 relaxation in a fixed cell, 7 runs (8 atoms, 147 k-points): from 6 s (1 step) to 10 s (3 steps) on 16 vCPUs (Intel Xeon), summing to 53 s.", "r²SCAN+rVV10 single point with band energies, 3 runs (8 atoms, 32 k-points, bands at 32 k-points): 15 s each on 4 vCPUs (Intel Xeon), summing to 45 s.", "Together these used 17 vCPU-minutes."]}}